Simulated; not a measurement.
{"formula": "MgCd2ZnSe4", "space_group": "I-4", "property": "spin–orbit splittings at the band edges", "method": {"name": "r²SCAN with spin–orbit coupling", "program": "dft", "known_error": "In our tests on 11 semiconductors with no atom heavier than tellurium, r²SCAN's split-off energies were typically 5% under the measured ones (in Carrier and Wei, arXiv:cond-mat/0403409), while its gaps are usually too narrow, and its spin splittings have had only one test against measurement (Sakano et al., arXiv:1205.3005)."}, "notes": ["The bands, and so the gap, were made self-consistent with spin–orbit coupling, with no atom moved.", "The remaining notes are on the crystal's structure and ground state.", "The gap in r²SCAN+rVV10 is typically 20 to 30% too narrow, by our tests."], "structure": {"cell": {"a": 5.947, "c": 11.84}, "sites": [["Mg", "2a", 0, 0, 0], ["Cd", "2b", 0, 0, 0.5], ["Cd", "2c", 0, 0.5, 0.25], ["Zn", "2d", 0, 0.5, 0.75], ["Se", "8g", 0.2298, 0.258, 0.8716]], "relaxed_in": "r²SCAN+rVV10", "starting_structure": "a calculated one from the Open Quantum Materials Database"}, "values": {"r²SCAN_gap_without_the_coupling_eV": 1.78, "r²SCAN_gap_with_the_coupling_eV": 1.66, "valence_top_at": "Γ", "conduction_bottom_at": "Γ", "valence_split_off_energy_eV": 0.36, "valence_spin_splitting_meV": 0, "valence_spin_splitting_coefficient_α_eV_Å": 0.06, "conduction_spin_splitting_meV": 0, "conduction_spin_splitting_coefficient_α_eV_Å": "under 0.05"}, "ground_state": {"method": "r²SCAN+rVV10", "program": "dft", "energy_above_hull_meV_per_atom": 12, "magnetic_order": "none"}, "notes_on_the_results": {"notes": ["Without the coupling, the valence edge at Γ has three levels within 17 meV. With it, the second pair of levels there lies 11 meV lower than the first, and the third 367 meV lower. That fits one threefold level which the crystal field has split, with a split-off energy of 362 meV, though the levels' orbitals weren't examined.", "Without the coupling, the conduction edge isn't a threefold level that lies clear of the other bands, so it gets no split-off energy.", "Spins at the valence edge: the band's two branches lie within 1 meV of each other. Near Γ they part by 2αk, with a linear coefficient α of 0.06 eV Å across [0 0 1] and next to nothing along it. The spins turn the opposite way to k as k goes round the point, in Dresselhaus's pattern. Their component along any one axis makes up at most 50% of their squared length, with each direction of k weighted by its splitting squared.", "Spins at the conduction edge: the band's two branches lie within 1 meV of each other. Near Γ they have no splitting that is linear in k, or one with a coefficient under 0.05 eV Å."]}, "run_times": {"this_property": ["r²SCAN single point, 2 runs (8 atoms): 7 s (4×4×4 k-mesh) and 15 s (200 k-points) on 4 vCPUs (AMD EPYC).", "r²SCAN single point with band energies, 2 runs (8 atoms, 4×4×4 k-mesh): 8 s (bands at 3 k-points) and 23 s (bands at 62 k-points) on 4 vCPUs (AMD EPYC).", "r²SCAN+SOC single point with band energies (8 atoms, 4×4×4 k-mesh, with a search for the band edges): 58 s on 16 vCPUs (AMD EPYC).", "Together these used 19 vCPU-minutes."]}}